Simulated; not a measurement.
{"series": "SiH(CH3)2* → Si(CH3)2* + H*, on the clean faces of conductors", "what_changes": "the face", "about": "These values are gathered from the members' own records, and the series may have further members that aren't given here. A pair of members is compared in the methods that have both. The methods disagree on it if two put it in opposite orders, each by more than any stated margin, and it's otherwise too close to tell if one is within that margin. Signs are counted likewise. A percentage is null where the mean size is within the margin. Agreement between methods doesn't show that they're right.", "quantities": [{"quantity": "the reaction's energy, in eV", "methods_and_checks": ["Plane-wave PAW DFT. rev-vdW-DF2 made the structures and vibrations, from starts that learned potentials proposed, and r²SCAN+rVV10, optB88-vdW and RPBE are single points on those structures. optB88-vdW is close kin to rev-vdW-DF2, so their agreement shows little, and RPBE has no dispersion, so it binds large fragments too weakly. A star marks what is adsorbed. Each fragment is alone in its cell on a clean face, where a film that grows is crowded and rough. Energies are electronic, with no zero-point energy unless they say so. Against 9 binding energies of H, O and small molecules on Ru, Rh and Ir, derived from measurements, the mean absolute error was 0.33 eV (29% of the mean size) in rev-vdW-DF2, 0.49 (43%) in r²SCAN+rVV10, 0.33 (29%) in optB88-vdW and 0.29 (25%) in RPBE. In rev-vdW-DF2, all of them were too strong. RPBE's error is mostly that of NH₃ and two alkanes, which it binds too weakly or not at all. In rev-vdW-DF2, 7 differences between them of over 0.2 eV (0.61 on average) were 25% off, and 100% had the right sign. So rev-vdW-DF2 missed our pass mark (0.2 eV and 25%, with differences under 50% off and 85% right in sign). Trends between faces are barely tested. No measured case had a halogen, a precursor or a large ligand, or was on Mo or a compound."], "members": [{"member": "Cu(111)", "rev-vdW-DF2": 0.13, "r²SCAN+rVV10": 0.1, "optB88-vdW": 0.17, "RPBE": 0.13}, {"member": "Ir(111)", "rev-vdW-DF2": -1.12, "r²SCAN+rVV10": -1.27, "optB88-vdW": -1.0, "RPBE": -1.03}, {"member": "Mo(110)", "rev-vdW-DF2": -0.13, "r²SCAN+rVV10": -0.16, "optB88-vdW": -0.09, "RPBE": -0.11}, {"member": "Ni(111)", "rev-vdW-DF2": -0.23, "r²SCAN+rVV10": -0.16, "optB88-vdW": -0.22, "RPBE": -0.2}, {"member": "Pt(111)", "rev-vdW-DF2": -1.12, "r²SCAN+rVV10": -1.3, "optB88-vdW": -0.96, "RPBE": -0.99}, {"member": "Ru(0001)", "rev-vdW-DF2": -0.06, "r²SCAN+rVV10": -0.04, "optB88-vdW": -0.03, "RPBE": -0.03}, {"member": "W(110)", "rev-vdW-DF2": -0.17, "r²SCAN+rVV10": -0.25, "optB88-vdW": -0.12, "RPBE": -0.16}], "agreement": {"margin": 0.05, "all methods but RPBE": {"on_each_member's_sign": {"agree": 6, "disagree": 0, "too_close_to_tell": 1}, "on_each_pair's_order": {"agree": 17, "disagree": 1, "too_close_to_tell": 3}}, "all methods": {"on_each_member's_sign": {"agree": 6, "disagree": 0, "too_close_to_tell": 1}, "on_each_pair's_order": {"agree": 17, "disagree": 1, "too_close_to_tell": 3}}, "r²SCAN+rVV10 against rev-vdW-DF2": {"on_each_member's_sign": {"agree": 6, "disagree": 0, "too_close_to_tell": 1}, "on_each_pair's_order": {"agree": 17, "disagree": 1, "too_close_to_tell": 3}, "mean_difference": -0.0543, "mean_absolute_difference_as_percent_of_the_mean_size": 18.9, "mean_absolute_difference_in_changes_between_members_as_percent_of_their_mean_size": 19.1}, "optB88-vdW against rev-vdW-DF2": {"on_each_member's_sign": {"agree": 6, "disagree": 0, "too_close_to_tell": 1}, "on_each_pair's_order": {"agree": 19, "disagree": 0, "too_close_to_tell": 2}, "mean_difference": 0.0643, "mean_absolute_difference_as_percent_of_the_mean_size": 15.2, "mean_absolute_difference_in_changes_between_members_as_percent_of_their_mean_size": 10.7}, "RPBE against rev-vdW-DF2": {"on_each_member's_sign": {"agree": 6, "disagree": 0, "too_close_to_tell": 1}, "on_each_pair's_order": {"agree": 18, "disagree": 0, "too_close_to_tell": 3}, "mean_difference": 0.0443, "mean_absolute_difference_as_percent_of_the_mean_size": 10.5, "mean_absolute_difference_in_changes_between_members_as_percent_of_their_mean_size": 9.4}}}, {"quantity": "the barrier, as the rise from the reactants to the highest of them, the top and the products, in eV", "methods_and_checks": ["Plane-wave PAW DFT. rev-vdW-DF2 made the structures and vibrations, from starts that learned potentials proposed, and r²SCAN+rVV10, optB88-vdW and RPBE are single points on those structures. optB88-vdW is close kin to rev-vdW-DF2, so their agreement shows little, and RPBE has no dispersion, so it binds large fragments too weakly. A star marks what is adsorbed. Each fragment is alone in its cell on a clean face, where a film that grows is crowded and rough. Energies are electronic, with no zero-point energy unless they say so. Against 15 barriers of small molecules on Ru, Rh, Ir and NiAl, derived from measurements (three are those of functionals that match molecular beams, one of them RPBE), the mean absolute error was 0.41 eV (46% of the mean size) in rev-vdW-DF2, 0.50 (55%) in r²SCAN+rVV10, 0.35 (39%) in optB88-vdW and 0.16 (18%) in RPBE. On average rev-vdW-DF2 put the 7 from the gas 0.56 eV (77%) too low, the 5 splittings on the surface 0.29 eV (31%) too low and the 3 recombinations 0.28 eV (22%) too high. In rev-vdW-DF2, 29 differences between them of over 0.2 eV (0.87 on average) were 58% off, and 86% had the right sign. So rev-vdW-DF2 missed our pass mark (0.2 eV and 25%, with differences under 50% off and 85% right in sign). RPBE met it. Trends between faces are barely tested. No measured case had a halogen, a precursor or a large ligand, or was on Mo or a silicide."], "members": [{"member": "Cu(111)", "rev-vdW-DF2": 0.34, "r²SCAN+rVV10": 0.33, "optB88-vdW": 0.39, "RPBE": 0.37}, {"member": "Ir(111)", "note": "In DFT a rough band between a minimum of the reactants and one of the products showed no saddle above both, so the top is the highest minimum on it.", "rev-vdW-DF2": 0.0, "r²SCAN+rVV10": 0.0, "optB88-vdW": 0.0, "RPBE": 0.0}, {"member": "Mo(110)", "rev-vdW-DF2": 0.14, "r²SCAN+rVV10": 0.14, "optB88-vdW": 0.18, "RPBE": 0.16}, {"member": "Ni(111)", "rev-vdW-DF2": 0.01, "r²SCAN+rVV10": 0.03, "optB88-vdW": 0.02, "RPBE": 0.02}, {"member": "Pt(111)", "note": "In DFT a rough band between a minimum of the reactants and one of the products showed no saddle above both, so the top is the highest minimum on it.", "rev-vdW-DF2": 0.0, "r²SCAN+rVV10": 0.01, "optB88-vdW": 0.0, "RPBE": 0.0}, {"member": "Ru(0001)", "rev-vdW-DF2": 0.05, "r²SCAN+rVV10": 0.05, "optB88-vdW": 0.06, "RPBE": 0.06}, {"member": "W(110)", "rev-vdW-DF2": 0.14, "r²SCAN+rVV10": 0.13, "optB88-vdW": 0.18, "RPBE": 0.17}], "agreement": {"margin": 0.05, "all methods but RPBE": {"on_each_member's_sign": {"agree": 3, "disagree": 0, "too_close_to_tell": 4}, "on_each_pair's_order": {"agree": 14, "disagree": 0, "too_close_to_tell": 7}}, "all methods": {"on_each_member's_sign": {"agree": 3, "disagree": 0, "too_close_to_tell": 4}, "on_each_pair's_order": {"agree": 14, "disagree": 0, "too_close_to_tell": 7}}, "r²SCAN+rVV10 against rev-vdW-DF2": {"on_each_member's_sign": {"agree": 3, "disagree": 0, "too_close_to_tell": 4}, "on_each_pair's_order": {"agree": 14, "disagree": 0, "too_close_to_tell": 7}, "mean_difference": 0.00143, "mean_absolute_difference_as_percent_of_the_mean_size": 7.4, "mean_absolute_difference_in_changes_between_members_as_percent_of_their_mean_size": 9.1}, "optB88-vdW against rev-vdW-DF2": {"on_each_member's_sign": {"agree": 3, "disagree": 0, "too_close_to_tell": 4}, "on_each_pair's_order": {"agree": 14, "disagree": 0, "too_close_to_tell": 7}, "mean_difference": 0.0214, "mean_absolute_difference_as_percent_of_the_mean_size": 22.1, "mean_absolute_difference_in_changes_between_members_as_percent_of_their_mean_size": 18.2}, "RPBE against rev-vdW-DF2": {"on_each_member's_sign": {"agree": 3, "disagree": 0, "too_close_to_tell": 4}, "on_each_pair's_order": {"agree": 14, "disagree": 0, "too_close_to_tell": 7}, "mean_difference": 0.0143, "mean_absolute_difference_as_percent_of_the_mean_size": 14.7, "mean_absolute_difference_in_changes_between_members_as_percent_of_their_mean_size": 11.2}}}]}